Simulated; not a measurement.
{"formula": "NaAgMn2Cl6", "space_group": "R3", "property": "effective masses", "method": {"name": "r²SCAN+U without spin–orbit coupling or phonons, as the bare bands' conductivity masses, averaged over each edge's carriers at 300 K", "program": "The DFT code and BoltzTraP2 26.3.1"}, "notes": ["A carrier's mass is the harmonic mean over directions.", "The distance to the next band is the least at one k-point, among the states within 0.1 eV of the edge.", "A density-of-states mass is that of one band with both spins which would hold as many carriers.", "The moments are held in their order, which a real crystal may have lost at 300 K. Another order, even of nearly the same energy, can halve or double a heavy mass.", "These masses can depend strongly on the U, and with the same U two codes differed by a quarter in one of our tests. Real carriers in such a crystal may hop as small polarons, which are left out.", "Coordinates of k are in the reciprocal axes of the conventional cell.", "The remaining notes are on the crystal's structure and ground state.", "In our tests on five chlorides and bromides, the gap in r²SCAN with a U was up to 1.5 eV too narrow.", "r²SCAN+U can choose the wrong magnetic order, or give one to a crystal that really has none."], "caution": "Some of these results are doubtful; see the notes after them.", "values": {"electron_mass_mₑ": 0.41, "electron_masses_by_direction_mₑ": {"in the ab plane": 0.39, "along c": 0.46}, "electron_density_of_states_mass_mₑ": 0.3, "effective_density_of_conduction_states_at_300_K_per_cm3": 4e+18, "conduction_bottom_at": "Γ", "distance_to_the_next_conduction_band_of_its_spin_eV": 0.51, "distance_to_the_conduction_bottom_of_the_other_spin_eV": 0.03, "hole_mass_mₑ": 5.9, "hole_masses_by_direction_mₑ": {"in the ab plane": 5.7, "along c": 6.3}, "hole_density_of_states_mass_mₑ": 4.4, "effective_density_of_valence_states_at_300_K_per_cm3": 2.3e+20, "valence_top_at": "near k = (0, 0, 0.7)", "distance_to_the_next_valence_band_of_its_spin_eV": 0.0, "distance_to_the_valence_top_of_the_other_spin_eV": 0.04}, "structure": {"cell": {"a": 6.692, "c": 17.576}, "sites": [["Na", "3a", 0, 0, 0], ["Ag", "3a", 0, 0, 0.4892], ["Mn", "3a", 0, 0, 0.205], ["Mn", "3a", 0, 0, 0.7015], ["Cl", "9b", 0.048, 0.3415, 0.7796], ["Cl", "9b", 0.0501, 0.7076, 0.2791]], "relaxed_in": "r²SCAN+U (U = 1.7 eV on Mn)", "starting_structure": "a calculated one from the Alexandria database"}, "ground_state": {"method": "r²SCAN+U", "program": "dft", "energy_above_hull_meV_per_atom": 20, "magnetic_order": "ferrimagnetic"}, "notes_on_the_results": {"notes": ["The remaining notes are on the crystal's structure and ground state.", "Its opposed Mn moments are equal, as in an antiferromagnet, and it counts as ferrimagnetic only because no symmetry relates their sites."], "on_the_method": {"known_error": "We have no test on magnets or on bands as narrow as its holes', whose masses depend strongly on the functional and the U, and whose real carriers often hop as small polarons."}}, "run_times": {"this_property": ["r²SCAN+U single point with band energies, 6 runs (10 atoms, 6×6×6 k-mesh, spin-polarised): from 16 s (bands at 28 k-points) to 47 s (bands at 320 k-points) on 16 vCPUs, summing to 3.1 min.", "BoltzTraP2, band interpolation and Boltzmann transport (10 atoms, 6 bands, 315 irreducible k-points): 15 s on 4 vCPUs (AMD EPYC).", "Together these used 51 vCPU-minutes."]}}